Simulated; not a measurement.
{"formula": "SrNbGe3", "space_group": "P6_3/mmc", "property": "relaxed structure and formation energy", "method": {"name": "r²SCAN", "program": "dft", "known_error": "On alloys and other crystals with few anions or none in our tests, it missed measured formation enthalpies by 0.05 eV per atom and volumes by 1.5% on average. Its competing phases and elements may have used any of our builds. Put on one zero, their energies agreed within 0.13 meV per atom in nine of ten, but about one magnetic run in fifty ended in another state."}, "notes": ["A learned potential took the relaxation's first steps, and DFT finished it. No distortion of lower symmetry was looked for, except any that an order of spins or orbitals brings, so the crystal may be unstable against one.", "The hull is built from a list of measured and predicted phases of these elements, in the same method. Most of those were relaxed by a learned potential and then loosely by DFT, which in a few left the potential's cell as it was.", "In our tests the cohesive energies of 22 transition metals missed by 0.4 eV per atom on average, and a compound carries its elements' errors in proportion.", "The states at the Fermi level are averaged over about 0.1 eV.", "Our list of phases has no other structure of this formula, so none was compared."], "values": {"formation_energy_eV_per_atom": -0.483, "energy_above_hull_meV_per_atom": 43, "cohesive_energy_eV_per_atom": 4.46, "band_gap_eV": 0.0, "states_at_fermi_level_per_eV_per_atom": 0.26, "unenhanced_sommerfeld_coefficient_mJ_per_K2_per_mol_of_atoms": 0.62, "density_g_per_cm3": 6.23, "volume_Å3_per_atom": 21.24, "magnetic_order": "none", "dimensions_of_bonding": 3, "is_polar": false, "nearest_neighbours_Å": {"Ge–Ge": 2.57, "Nb–Ge": 2.67, "Sr–Ge": 3.22}, "neighbours": {"Sr": "12 Ge (6 at 3.22 and 6 at 3.35 Å) [distorted anticuboctahedron]", "Nb": "6 Ge at 2.67 Å and 2 Nb at 3.00 Å", "Ge": "2 Ge at 2.57 Å, 2 Nb at 2.67 Å and 4 Sr (2 at 3.22 and 2 at 3.35 Å)"}, "shortest_distances_of_other_pairs_Å": {"Sr–Nb": 3.98}, "lowest_mixture_of_other_formulas": [{"formula": "SrGe2", "space_group": "P-3m1", "share_of_atoms": 0.6, "formation_energy_eV_per_atom": -0.572, "structure_is_from": "the Materials Project"}, {"formula": "Nb5Ge3", "space_group": "I4/mcm", "share_of_atoms": 0.229, "formation_energy_eV_per_atom": -0.555, "structure_is_from": "Alexandria"}, {"formula": "NbGe2", "space_group": "P6_222", "share_of_atoms": 0.171, "formation_energy_eV_per_atom": -0.329, "structure_is_from": "the Materials Project"}], "energy_above_that_mixture_meV_per_atom": 43}, "structure": {"cell": {"a": 6.391, "c": 6.003}, "sites": [["Sr", "2c", "1/3", "2/3", 0.25], ["Nb", "2a", 0, 0, 0], ["Ge", "6h", 0.8005, 0.601, 0.25]], "relaxed_in": "r²SCAN", "before_relaxation": {"source": "a calculated one from the Alexandria database", "space_group": "P6_3/mmc", "cell": {"a": 6.443, "c": 6.011}, "sites": [["Sr", "2c", "1/3", "2/3", 0.25], ["Nb", "2a", 0, 0, 0], ["Ge", "6h", 0.801, 0.602, 0.25]]}}, "notes_on_the_results": {"notes": ["The formation energy is relative to fcc Sr (ferromagnetic in r²SCAN, unlike the real metal; the moments lower that metal by about 8 meV per Sr atom), bcc Nb and diamond Ge.", "No lower state came from starting with parallel or opposed spins.", "Its electrons could fill whole bands, but these overlap the next by at least 1.22 eV."]}, "run_times": {"relaxation_and_ground_state": ["The learned potential PET-MAD, first guess at the structure, which DFT may not use (10 atoms): 17 s on 4 vCPUs (AMD EPYC).", "r²SCAN single point, 6 runs (10 atoms): from 11 s (4×4×4 k-mesh, spin-polarised) to 21 s (6×6×6 k-mesh, spin-polarised, light settings) on 4 vCPUs (AMD EPYC), summing to 88 s.", "r²SCAN single point, 4 runs (20 atoms, 108 k-points, spin-polarised, light settings): 11 to 18 s each on 16 vCPUs (AMD EPYC), summing to 55 s.", "r²SCAN relaxation (10 atoms, 252 k-points, 5 steps): 8 s on 16 vCPUs (AMD EPYC).", "r²SCAN single point with band energies (10 atoms, 252 k-points, bands at 120 k-points): 9 s on 16 vCPUs (AMD EPYC).", "Together these used 26 vCPU-minutes."]}}